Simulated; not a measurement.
{"formula": "ZrO2", "space_group": "Fm-3m", "property": "the optical frequencies, with the atoms that move in each", "method": {"name": "lattice dynamics at Γ, starting from the crystal as relaxed in RPBE", "program": "our DFT code", "run_in": "RPBE", "as_run": ["Our DFT code calculated the vibrations at Γ by perturbation theory in RPBE, for the relaxed crystal."], "in_general": "The harmonic frequencies at the zone centre of the primitive cell are calculated in the ground state's own method and magnetic order, for a metal or an insulator. They leave out the longitudinal shift, anharmonicity and the rest of the zone, so they can't show that a crystal is stable. Against 15 or more crystals' measurements, r²SCAN's and HSE06's highest frequency was typically 2 or 3% off, more if soft. Our DFT code gives the force constants, or VASP the forces on displaced atoms, from which our own scripts take them. The scripts impose the crystal's symmetry and the acoustic sum rule, and find the modes.", "caveats": ["Pure ZrO₂ is cubic only when very hot. Cubic crystals measured at room temperature usually hold Y or Ca, with O vacancies. This is the pure oxide."]}, "notes": ["Our DFT code calculated the vibrations at Γ by perturbation theory in RPBE, for the relaxed crystal."], "values": {"lowest_optical_vibration_at_Γ_in_cm⁻¹": 197, "highest_vibration_at_Γ_without_the_longitudinal_shift_in_cm⁻¹": 537}, "structure": {"cell": {"a": 5.15}, "sites": [["Zr", "4a", 0, 0, 0], ["O", "8c", 0.25, 0.25, 0.25]], "relaxed_in": "RPBE", "starting_structure": "a measured one from the Crystallography Open Database"}, "notes_on_the_results": {"notes": ["Optical vibrations at Γ in cm⁻¹, each with the element that has the largest share of its kinetic energy: 197 (×3, 74% O), 537 (×3, 100% O). In a polar crystal these are the transverse frequencies.", "Each element's frequency in cm⁻¹, if one of its atoms moved in every primitive cell, all in step, with the other atoms held, as a root mean square over sites and directions: Zr 100 and O 398. That leaves out the forces between an atom and its own copies, the nearest 3.6 Å away, so an atom that moved alone could be far faster. The root mean square of all the frequencies at Γ, with the three acoustic ones as zero, is 330 cm⁻¹."]}, "run_times": {"this_calculation": ["Our DFT code, RPBE DFPT Γ-point phonons with their ground state (3 atoms, 7×7×7 k-mesh): 4 s on 4 vCPUs (AMD EPYC)."]}}